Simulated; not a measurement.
{"formula": "La3CSe2", "space_group": "C2/c", "property": "band gap", "method": {"name": "HSE06, without phonons or spin–orbit coupling", "program": "dft", "known_error": "In our tests HSE06 closed several narrow gaps, of up to 0.3 eV, and an optical one of 0.75 eV. A zero can also be false where the real crystal has a lower symmetry."}, "notes": ["The calculation keeps the crystal's symmetry, so it could miss a gap that needs orbitals or charges to order, or atoms to pair."], "caution": "The crystal's structure or ground state is in some doubt; see the notes after the results.", "structure": {"cell": {"a": 13.431, "b": 6.026, "c": 8.076, "beta": 107.44}, "sites": [["La", "4e", 0, 0.032, 0.25], ["La", "8f", 0.1397, 0.4996, 0.57], ["C", "4e", 0, 0.4538, 0.25], ["Se", "8f", 0.1748, 0.0006, 0.0874]], "relaxed_in": "r²SCAN+rVV10", "starting_structure": "a calculated one from the Alexandria database"}, "values": {"band_gap_eV": 0.0}, "ground_state": {"method": "r²SCAN+rVV10", "program": "dft", "energy_above_hull_meV_per_atom": 34, "band_gap_eV": 0.0, "magnetic_order": "none"}, "notes_on_the_results": {"notes": ["The remaining notes are on the crystal's structure and ground state.", "Another structure of this formula, one from Alexandria in space group Fddd, lies 29 meV per atom below the crystal."]}, "run_times": {"this_property": ["HSE06 single point with band energies (12 atoms, 50 k-points, bands at 8 k-points): 51 s on 16 vCPUs (Intel Xeon)."]}}